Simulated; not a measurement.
{"formula": "Pt4Zn7Ga", "space_group": "P-1", "property": "plasma frequency and Fermi velocity", "method": {"name": "r²SCAN", "program": "The DFT code and BoltzTraP2 26.3.1", "known_error": "In our tests on 28 metals, its plasma frequencies missed the measured ones by 13% in the median and were mostly too high, most of all in the magnets Fe and FeSn, at 1.7 and 2.6 times the measured."}, "notes": ["BoltzTraP2 interpolated the bands from 4861 irreducible k-points. The sums over the Fermi surface are at 300 K, without spin–orbit coupling. The plasma frequency is Drude's, unscreened. All electrons are taken to have one mean free path λ, which isn't calculated. Correlations that make electrons heavier are left out."], "structure": {"cell": {"a": 4.947, "b": 5.425, "c": 7.004, "alpha": 107.96, "beta": 90.5, "gamma": 94.31}, "sites": [["Pt", "2i", 0.1195, 0.8519, 0.2924], ["Pt", "2i", 0.3323, 0.3658, 0.2578], ["Zn", "1a", 0, 0, 0], ["Zn", "2i", 0.1661, 0.7158, 0.6163], ["Zn", "2i", 0.2381, 0.5152, 0.9383], ["Zn", "2i", 0.3706, 0.2143, 0.584], ["Ga", "1d", 0.5, 0, 0]], "relaxed_in": "r²SCAN", "starting_structure": "a calculated one from the Alexandria database"}, "values": {"plasma_frequency_eV": 4.67, "rms_fermi_velocity_1e5_m_per_s": 6.81, "resistivity_times_mean_free_path_1e-16_ohm_m2": 16.6, "lowest_plasma_frequency_eV": 3.56, "highest_plasma_frequency_eV": 5.69, "resistivity_times_mean_free_path_along_best_axis_1e-16_ohm_m2": 11.8, "resistivity_times_mean_free_path_along_worst_axis_1e-16_ohm_m2": 25.5}, "ground_state": {"method": "r²SCAN", "program": "dft", "energy_above_hull_meV_per_atom": 95, "magnetic_order": "none"}, "notes_on_the_results": {"notes": ["The plasma frequency is 5.69 eV at 18° from [111], 4.50 at 11° from [10−1] and 3.56 at 14° from b, with a root mean square of 4.67. On their own k-mesh, these sums have 0.27 states per eV and atom at the Fermi level.", "The resistivity times λ is 11.8 × 10⁻¹⁶ Ω m² at 18° from [111], 17.5 at 12° from [10−1] and 25.5 at 14° from b, with a harmonic mean of 16.6."]}, "run_times": {"this_property": ["r²SCAN single point with band energies, 11 runs (12 atoms, 280 k-points): from 28 s (bands at 820 k-points) to 84 s (bands at 1,215 k-points) on 16 vCPUs (Intel Xeon), summing to 9.0 min.", "BoltzTraP2, band interpolation and Boltzmann transport, 3 runs (12 atoms, 4 bands): from 5 s (242 irreducible k-points) to 10 s (1,639 irreducible k-points) on 4 vCPUs (AMD EPYC), summing to 20 s.", "BoltzTraP2, band interpolation and Boltzmann transport (12 atoms, 4 bands, 4,861 irreducible k-points): 53 s on 32 vCPUs (AMD EPYC).", "Together these used 2.9 vCPU-hours."]}}